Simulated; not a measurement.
{"formula": "Sc4CoZn", "space_group": "C2/c", "property": "electric field gradients and quadrupole couplings", "method": {"name": "r²SCAN", "program": "dft", "known_error": "In our tests on 74 crystals, none a known magnet or with a U, 83 quadrupole couplings lay typically 10% from the measured ones, but small ones can be far off, and in four salts with nearly degenerate d orbitals Fe's Mössbauer splittings were mostly 1.6 to 3 times too large."}, "notes": ["The gradients are for atoms at rest. Vzz is the tensor's principal value of largest size. A coupling is the size of eQVzz/h, for the isotope's tabulated quadrupole moment Q (Stone, IAEA, INDC(NDS)-0833, 2021). A site's number counts its element's sites in the structure's order.", "The gradients are those of the magnetic state, whose order, uneven filling of the orbitals or slight distortion can give a site a gradient or an asymmetry that the structure's symmetry forbids. Where it makes a site's atoms differ, the largest is given. An NQR line leaves out the hyperfine field of that order, which would split it.", "The remaining notes are on the crystal's structure and ground state.", "r²SCAN puts the magnetic metals Cr, Fe and Co too low in energy beside many of their compounds, so one that has been made can seem unstable, most of all where that element is among its competing phases."], "caution": "Some of these results are doubtful; see the notes after them.", "values": {"sites": {"Sc1": {"Vzz_1e21_V_per_m2": 1.45, "asymmetry": 0.99, "isotope": "45Sc", "quadrupole_coupling_size_MHz": 7.72, "highest_NQR_line_MHz": 1.48}, "Sc2": {"Vzz_1e21_V_per_m2": 2.34, "asymmetry": 0.62, "Vzz_axis": "towards a neighbouring Zn", "isotope": "45Sc", "quadrupole_coupling_size_MHz": 12.4, "highest_NQR_line_MHz": 2.56}, "Co": {"Vzz_1e21_V_per_m2": 6.61, "asymmetry": 0.91, "isotope": "59Co", "quadrupole_coupling_size_MHz": 67.1, "highest_NQR_line_MHz": 13.1}, "Zn": {"Vzz_1e21_V_per_m2": -3.42, "asymmetry": 0.46, "isotope": "67Zn", "quadrupole_coupling_size_MHz": 10.1, "highest_NQR_line_MHz": 2.92}}}, "structure": {"cell": {"a": 7.935, "b": 11.408, "c": 5.563, "beta": 105.07}, "sites": [["Sc", "8f", 0.1061, 0.1668, 0.0406], ["Sc", "8f", 0.2089, 0.4191, 0.4012], ["Co", "4e", 0, 0.0022, 0.25], ["Zn", "4e", 0, 0.6302, 0.25]], "relaxed_in": "r²SCAN", "starting_structure": "a guess, made by putting other elements into a known structure and scaling its cell"}, "ground_state": {"method": "r²SCAN", "program": "dft", "energy_above_hull_meV_per_atom": 59, "magnetic_order": "antiferromagnetic"}, "notes_on_the_results": {"notes": ["At Co and Zn, a coarser mesh of k-points may change the gradient by up to a quarter, or by 0.04 × 10²¹ V/m² where it is small.", "Where the asymmetry is near 1, Vzz's sign and axis say little.", "The remaining notes are on the crystal's structure and ground state.", "Another structure of this formula, one from Alexandria in space group F-43m, lies 30 meV per atom below the crystal.", "DFT often gives a metal weak moments that the real one lacks, so this one's may not be real."]}, "run_times": {"this_property": ["r²SCAN single point with electric field gradients, 2 runs (24 atoms, spin-polarised): 5.2 min (210 k-points) and 5.3 min (420 k-points) on 16 vCPUs."]}}